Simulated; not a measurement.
{"property": "core-level binding energies and their shifts (XPS)", "surface": "α-cristobalite SiO₂(101) with 4.9 single silanols per nm²", "species": "What this step leaves on the surface.", "step": "Co-reactant's ligand exchange, on α-cristobalite SiO₂(101) with 4.9 single silanols per nm²: first GaMe₃ binds at O–H and loses Me as CH₄; and in this step H₂O replaces the grafted group's Me with OH, releasing CH₄", "equation": "O–GaMe₂* + H₂O → O–GaMe(OH)* + CH₄", "notation": "A star marks what is bound to the surface. The atoms before a grafted atom count the surface's hydrogens that its ligands have taken, and it may be bonded to more. Me is methyl.", "molecules": ["GaMe₃, trimethylgallium (TMGa)", "H₂O, water", "CH₄, methane"], "structure_from": "r²SCAN+rVV10 in our DFT code relaxed it, after a search with a learned potential. In that functional the step's energy is -1.16 eV, where a negative one is downhill. That doesn't show that the step occurs, and the product may have lower forms.", "series": ["Core levels after a step on several surfaces: first GaMe₃ binds at X–H and loses Me as CH₄; and in this step H₂O replaces the grafted group's Me with OH, releasing CH₄, changing the surface", "Core levels after a step on α-cristobalite SiO₂(101) with 4.9 single silanols per nm²: first MMe₃ binds at O–H and loses Me as CH₄; and in this step H₂O replaces the grafted group's Me with OH, releasing CH₄, changing the central atom M", "Core levels after a step on α-cristobalite SiO₂(101) with 4.9 single silanols per nm²: first GaL₃ binds at O–H and loses L as HL; and in this step H₂O replaces the grafted group's L with OH, releasing HL, changing the ligand L", "Core levels after a step on α-cristobalite SiO₂(101) with 4.9 single silanols per nm²: first a precursor of Ga binds at O–H and loses Me as CH₄; and in this step H₂O replaces the grafted group's Me with OH, releasing CH₄, changing the rest of the precursor", "Core levels after a step on α-cristobalite SiO₂(101) with 4.9 single silanols per nm²: first GaMe₃ binds at O–H and loses Me as CH₄; and in this step HY replaces the grafted group's Me with Y, releasing CH₄, changing the molecule HY", "Core levels after a step on α-cristobalite SiO₂(101) with 4.9 single silanols per nm²: H₂O replaces one Me of grafted GaMe₃ after another, changing the number of ligands already replaced"], "slab": "The slab was cut from the bulk crystal, with two sheets of tetrahedra. Its lowest layers are held at the bulk's places, and their cut bonds are capped with H. Its top was annealed with the learned potential PET-MAD-S 1.6, and r²SCAN+rVV10 then chose among several forms. Here its cell has 65 O, 32 Si, 19 H, Ga and C in all, on 1.63 nm², which makes 0.61 of the added species per nm².", "definition": "A binding energy is the energy that takes one electron out of that atom's core shell, with the other electrons relaxed and the nuclei held, as in the main line of an X-ray photoelectron spectrum (XPS). It counts from the clean face's vacuum level, with the substrate's own lines held where they are on the clean face, as spectra are aligned in practice. A measured spectrum counts from the sample's Fermi level, and so lies several eV lower, so it's the distances between the lines here, the substrate's included, that compare with one. A shift is this line less the other, so that a positive one is a higher binding energy. Its initial-state part is the change in the depth of the shell's Kohn–Sham level without a hole, and its final-state part is the rest, which is negative where the hole is better screened. Satellites, multiplets and vibrations are left out.", "method": "Plane-wave PAW DFT in VASP 6.6.1, in r²SCAN, HSE06 and PBEsol, all on that one structure, with a cutoff of 450 eV, real-space projectors, Gaussian smearing of 0.05 eV, the Γ point, and the Coulomb kernel cut off across the vacuum. The PAW files are O, Si_GW, H, Ga_d and C. Each energy is the difference of two self-consistent total energies, with and without the hole (ΔSCF). The hole is spherical and has no spin, and the rest of the core is frozen. The runs have no spin. The electron leaves the slab. Our own classical correction turns the thin slab, with a hole in every cell, into a thick solid with one hole. It treats the hole as a charge in a layered dielectric (after Komsa and Pasquarello, Phys. Rev. Lett. 110, 095505, 2013), whose permittivity is the slab's own answer to a field in r²SCAN. With a hole the bands' fillings are held, with few or no empty bands, so VASP's warnings of too few bands and of their order are expected. The energy is minimised until a step gains under 3 meV, or for at most 16 steps (twice, if those still gain over 30), in PBEsol from the ground state's orbitals, and then in each other functional from the last one's. That aims at the state which grows out of the ground state, though where the hole pulls an empty level down, electrons can drift into it. Charges are Bader's, from critic2, and count the hole's own. They're only a rough guide to a shift, since a hole makes its atom's basin swell, and the border between two atoms of one element moves easily. So a species' gain of Bader electrons overstates what the hole draws from the slab, most of all where its atom is bonded to the surface. A bond here is a distance within about 0.4 Å of the sum of two covalent radii.", "scale": "The calculation gives only differences, so each functional is made to match one measured line of each element, which no shift depends on: Ga 2p3/2 at 1116.4 eV from the Fermi level in gallium (as given by the X-Ray Data Booklet), with HSE06 made to match r²SCAN on GaMe3 gas instead; O 1s at 539.9 eV in H2O gas (as given by Ozaki et al., 2016); C 1s at 290.84 eV in CH4 gas (as given by Wang and Chong, 2025); Si 2p3/2 at 107.1 eV in SiH4 gas (our estimate from the 107.3 eV that Ozaki et al., 2016 give for Si 2p, which we take for the doublet's centre). ", "known_errors": "Our lab check was on OH, water and small molecules on oxides, half of them on TiO₂. r²SCAN missed 14 measured shifts between two lines of one element in one sample by 0.30 eV on average, or 11% of their mean size (HSE06 by 0.31 eV and PBEsol by 0.29 eV), and by 1.1 at most, and had the right sign in 14 of the 14 of 0.2 eV or more. It missed 4 distances between lines of unlike elements by 0.34 eV on average, or 0.16% (HSE06 by 0.26 eV and PBEsol by 0.53 eV), and by 0.5 at most. That met our own marks. It had no case like this one, with such a species on this sort of substrate, so these values' errors may be larger. The scale of Ga is set in a metallic crystal, and carries over to other materials less well. On such scales r²SCAN's binding energies of gases were off from measurements by -0.1 to +0.1 eV for Sn, -1.2 to -0.3 eV for Ti, -1.1 to -0.3 eV for Cr, +0.3 to +0.4 eV for Fe and +0.2 to +0.9 eV for Co (at most 0.3%), and no other element was tested. A distance between such a line and another element's has that error too, and shifts between like compounds should be surer. On the molecules by which we chose the PAW files, r²SCAN's shifts differed on average from those of all-electron PySCF, whose whole core relaxes, by 0.04 eV for Ga (2%; 4 molecules; 0.29 eV in the final-state part alone), 0.03 eV for O (2%; 8 molecules; 0.05 eV in the final-state part alone), 0.05 eV for C (1%; 10 molecules; 0.03 eV in the final-state part alone) and 0.18 eV for Si (7%; 6 molecules; 0.11 eV in the final-state part alone). In tests on a few insulators and semiconductors, a line moved by 0.03 eV on average and 0.16 at most with the holes twice as far apart, at the same coverage (21 holes, in PBEsol); by 0.03 eV on average and 0.10 at most with a thicker slab (9 holes, in PBEsol); by 0.01 eV on average and 0.08 at most with a finer k-mesh (15 holes, in PBEsol); by 0.03 eV on average and 0.13 at most with a cutoff of 600 eV and exact projectors (9 holes, in r²SCAN). Between our thin slabs of one compound, the distance of the substrate's own lines from each other varies by up to about 0.4 eV (0.7 in SrTiO₃). No shift of a surface species from a free molecule was checked against measurements, and such a one also has the error of the face's vacuum level. The lines are for this coverage, and include the field of the species in the other cells. In three PBEsol tests outside metals, a quarter of the coverage moved a line by 0.14 to 0.37 eV, or 14 to 27% of the species' change to the vacuum level. A line also depends on its structure: bonds 0.02 Å shorter moved one molecule's Hf 4f by 0.22 eV.", "substrate": {"about": "Its own lines are of a hole on one atom near the clean slab's middle, which is only 4 Å under its outermost atoms, moved by their initial-state shifts to the mean of that element's atoms there.", "binding_energy_eV": {"Si 2p3/2": {"r²SCAN": 108.64, "HSE06": 108.69, "PBEsol": 108.4}, "O 1s": {"r²SCAN": 537.97, "HSE06": 537.95, "PBEsol": 537.94}}, "electronic_permittivity_in_the_slab's_middle_in_r²SCAN": 2.2, "change_of_the_vacuum_level_from_the_clean_face's_in_r²SCAN_eV": -0.39}, "lines": [{"line": "Ga 2p3/2", "atom": "Ga1", "which_is": "Ga in CH4GaO, bonded to O and C, and to 2 O of the surface", "atoms_like_it_with_itself": 1, "bond_lengths_ang": {"O": [1.82], "C": [1.93], "surface O": [1.81, 2.16]}, "height_over_the_clean_face's_outermost_heavy_atom_ang": 1.0, "binding_energy_eV": {"r²SCAN": 1123.65, "HSE06": 1123.73, "PBEsol": 1123.49}, "shifts": [{"from": "free GaMe3's Ga bonded to 3 C", "eV": {"r²SCAN": 0.49, "HSE06": 0.57, "PBEsol": 0.41}, "initial-state_part_in_r²SCAN_eV": 0.69, "final-state_part_in_r²SCAN_eV": -0.2}], "in_r²SCAN": {"bader_charge_without_and_with_the_hole_e": [1.69, 2.06], "species'_gain_of_bader_electrons_with_the_hole": 0.25, "correction_for_the_hole's_images_already_included_eV": 2.16}}, {"line": "O 1s", "atom": "O2", "which_is": "O in CH4GaO, bonded to H and Ga", "atoms_like_it_with_itself": 1, "bond_lengths_ang": {"H": [0.96], "Ga": [1.82]}, "hydrogen_bonds": ["accepted from O, 1.63 Å from the H"], "height_over_the_clean_face's_outermost_heavy_atom_ang": 1.3, "binding_energy_eV": {"r²SCAN": 537.7, "HSE06": 537.67, "PBEsol": 537.75}, "shifts": [{"from": "the substrate's own line", "eV": {"r²SCAN": -0.27, "HSE06": -0.28, "PBEsol": -0.2}, "initial-state_part_in_r²SCAN_eV": -0.46, "final-state_part_in_r²SCAN_eV": 0.19}, {"from": "free H2O's O bonded to 2 H", "eV": {"r²SCAN": -2.2, "HSE06": -2.23, "PBEsol": -2.15}, "initial-state_part_in_r²SCAN_eV": 0.13, "final-state_part_in_r²SCAN_eV": -2.33}], "in_r²SCAN": {"bader_charge_without_and_with_the_hole_e": [-1.27, -0.75], "species'_gain_of_bader_electrons_with_the_hole": 0.16, "correction_for_the_hole's_images_already_included_eV": 2.2}}, {"line": "C 1s", "atom": "C3", "which_is": "C in CH4GaO, bonded to 3 H and Ga", "atoms_like_it_with_itself": 1, "bond_lengths_ang": {"H": [1.09, 1.09, 1.09], "Ga": [1.93]}, "height_over_the_clean_face's_outermost_heavy_atom_ang": 2.2, "binding_energy_eV": {"r²SCAN": 290.01, "HSE06": 290.04, "PBEsol": 290.08}, "shifts": [{"from": "free GaMe3's C bonded to 3 H and Ga", "eV": {"r²SCAN": 0.43, "HSE06": 0.45, "PBEsol": 0.4}, "initial-state_part_in_r²SCAN_eV": 0.98, "final-state_part_in_r²SCAN_eV": -0.55}], "in_r²SCAN": {"bader_charge_without_and_with_the_hole_e": [-0.42, -1.22], "species'_gain_of_bader_electrons_with_the_hole": 0.14, "correction_for_the_hole's_images_already_included_eV": 2.27}}, {"line": "O 1s", "atom": "O4", "which_is": "surface O bonded to H and Si, and to Ga of the species", "atoms_like_it_with_itself": 1, "bond_lengths_ang": {"H": [0.97], "Si": [1.67], "species Ga": [2.16]}, "height_over_the_clean_face's_outermost_heavy_atom_ang": -0.1, "binding_energy_eV": {"r²SCAN": 539.55, "HSE06": 539.56, "PBEsol": 539.44}, "shifts": [{"from": "the substrate's own line", "eV": {"r²SCAN": 1.58, "HSE06": 1.61, "PBEsol": 1.5}, "initial-state_part_in_r²SCAN_eV": 1.4, "final-state_part_in_r²SCAN_eV": 0.18}], "in_r²SCAN": {"bader_charge_without_and_with_the_hole_e": [-1.47, -0.93], "correction_for_the_hole's_images_already_included_eV": 2.05}}, {"line": "O 1s", "atom": "O5", "which_is": "surface O bonded to Si, and to Ga of the species", "atoms_like_it_with_itself": 1, "bond_lengths_ang": {"Si": [1.59], "species Ga": [1.81]}, "height_over_the_clean_face's_outermost_heavy_atom_ang": -0.3, "binding_energy_eV": {"r²SCAN": 536.7, "HSE06": 536.67, "PBEsol": 536.75}, "shifts": [{"from": "the substrate's own line", "eV": {"r²SCAN": -1.27, "HSE06": -1.28, "PBEsol": -1.19}, "initial-state_part_in_r²SCAN_eV": -0.94, "final-state_part_in_r²SCAN_eV": -0.33}], "in_r²SCAN": {"bader_charge_without_and_with_the_hole_e": [-1.49, -0.83], "correction_for_the_hole's_images_already_included_eV": 2.04}}], "agreement_of_the_functionals": {"shifts_whose_sign_they_agree_on": 6, "shifts_whose_sign_they_disagree_on": 0, "their_mean_span": "0.09 eV, or 9% of the shifts' mean size"}, "clean_face's_top_atoms'_binding_energies_in_r²SCAN_eV": ["O bonded to H and Si, 0.3 Å deep: 538.52", "O bonded to 2 Si, 1.3 Å deep: 538.13", "O bonded to 2 Si, 1.9 Å deep: 538.04", "O bonded to 2 Si, 2.9 Å deep: 537.98"], "structure": {"about": "In Å, with z along the outward normal. The atoms with lines are numbered, and the rest of the species and the slab's nearest atoms follow.", "cell_ang": [[12.857, 0.0, 0.0], [-2.052, 12.692, 0.0], [0.0, 0.0, 22.0]], "atoms": ["Ga1 0.00 0.00 0.00", "O2 -0.08 1.79 0.30", "C3 0.38 -1.40 1.28", "O4 1.89 -0.04 -1.03", "O5 -1.27 -0.21 -1.27", "H -0.47 -1.54 1.95", "H 0.56 -2.33 0.75", "H 1.25 -1.15 1.88", "H 0.43 2.13 1.04", "H 2.23 -0.95 -0.99", "Si -1.53 -0.84 -2.70", "H -1.18 2.76 -0.42", "Si 2.26 0.78 -2.44", "O 0.95 1.64 -2.75", "O 2.50 -0.36 -3.56", "O -1.84 3.33 -0.90", "O -1.04 0.22 -3.85", "O -0.69 -2.22 -2.89", "O -3.07 -1.26 -2.99", "O 3.55 1.74 -2.28", "O 2.43 -3.24 -1.31", "Si -0.26 1.63 -3.84", "H 3.33 -3.32 -0.96", "O 4.66 -1.55 -2.72"]}, "run_times": ["the ground state of a slab in VASP, in PBEsol and then r²SCAN and then HSE06, with its answer to a field (118 atoms): 3,347 s on 16 vCPUs (Intel Xeon).", "a core hole of a slab in VASP, in PBEsol and then r²SCAN and then HSE06, 5 runs (118 atoms): 522 to 696 s each on 16 vCPUs (AMD EPYC)."]}